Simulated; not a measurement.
{"formula": "LiBi2MnO6", "space_group": "R3", "property": "magnetic ground state among collinear orders", "method": {"name": "r²SCAN+U (U = 1.7 eV on Mn)", "program": "dft", "known_error": "On oxides and halides with a U in our tests, it told rightly whether a magnet has a net moment or is an antiferromagnet in 158 of 184, missed measured ordered moments by 0.3 μB on average, and gave an order to 10 of 11 that really have none. Its competing phases and elements may have used any of our builds. Put on one zero, their energies agreed within 0.13 meV per atom in nine of ten, but about one magnetic run in fifty ended in another state."}, "notes": ["The moments are spins alone, and a site's is that within a sphere whose radius is about 0.4 of its atom's shortest bond.", "A label such as Bi1 counts that element's sites, in the structure's order.", "The values with spin–orbit coupling rest on a further run, with no atom moved and the spins started along c. All the others leave it out.", "In our tests on oxides, the gap in r²SCAN with a U missed measured ones by 0.5 eV on average, and was about as often too wide as too narrow."], "caution": "Some of these results are doubtful; see the notes after them.", "values": {"magnetic_order": "antiferromagnetic", "kind_of_order_is_decided_in_this_method": false, "net_moment_μB_per_formula_unit": 0.0, "site_moments_μB": {"Bi1": [0.09, -0.09], "Mn": [2.53, -2.53], "O1": [0.2, -0.2], "O2": [0.05, -0.05]}, "with_spin_orbit": {"sizes_of_spin_moments_μB": {"Mn": 2.53, "O": {"from": 0.05, "to": 0.2}}}, "without_it_on_the_same_k_points": {"sizes_of_spin_moments_μB": {"Mn": 2.53, "O": {"from": 0.05, "to": 0.2}}}, "list_of_orders": [{"order": "the ground state's order (spins opposed in none of the Mn–Mn pairs at 5.45 Å and all at 5.61 Å)", "energy_meV_per_magnetic_atom": -0.7}, {"order": "spins opposed in none of the Mn–Mn pairs at 5.45 Å and half at 5.61 Å", "energy_meV_per_magnetic_atom": -0.3}, {"order": "parallel spins", "energy_meV_per_magnetic_atom": 0}, {"order": "spins opposed in 1/3 of the Mn–Mn pairs at 5.45 Å and 5/6 at 5.61 Å", "energy_meV_per_magnetic_atom": 42}]}, "structure": {"cell": {"a": 5.451, "c": 13.936}, "sites": [["Li", "3a", 0, 0, 0], ["Bi", "3a", 0, 0, 0.2236], ["Bi", "3a", 0, 0, 0.7352], ["Mn", "3a", 0, 0, 0.5188], ["O", "9b", 0.0357, 0.4193, 0.2728], ["O", "9b", 0.0944, 0.7551, 0.115]], "relaxed_in": "r²SCAN+U (U = 1.7 eV on Mn)", "starting_structure": "a calculated one from the Alexandria database"}, "ground_state": {"method": "r²SCAN+U", "program": "dft", "energy_above_hull_meV_per_atom": 63}, "notes_on_the_results": {"notes": ["By their coarse meshes of k-points, the list's energies can be several meV off.", "The magnetic order is undecided, since the lowest states are too close to rank with confidence. One of them has a net moment of 2.0 μB per formula unit, and the values are for another. Spins are parallel out to 5.45 Å, and opposed in all of the Mn–Mn pairs at 5.61 Å and in all at 7.82 Å. The spins form alternating (001) layers, 4.6 Å apart.", "This is the lowest state found from 11 collinear starts. The list's distances and energies, per Mn, are from rougher runs with fewer k-points, on the structure relaxed from parallel spins. With the full k-points, and relaxed only where that promised a gain, this state lies 0.6 meV per Mn below parallel spins. Relaxing this order promised next to no gain, so its structure is the one to which the parallel start relaxed. The gap depends on the order: in r²SCAN+U and on the same k-points, another state, with a net moment of 2.0 μB per formula unit, has a gap that is 0.21 eV narrower. The list leaves out further states, from +87 up."]}}